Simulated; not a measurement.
{"formula": "NH4Cl", "space_group": "P-43m", "property": "the elastic constants, and the bulk, shear and Young's moduli", "method": {"name": "small strains, starting from the crystal as relaxed in vdW-DF3-opt2", "program": "VASP 6.6.1", "run_in": "vdW-DF3-opt2", "as_run": ["VASP strained the relaxed crystal, in vdW-DF3-opt2."], "in_general": "The cell is strained slightly along each independent direction, its atoms are relaxed, and the elastic constants are read from the stresses, in the ground state's own method and magnetic order. The moduli are Hill's means for a dense polycrystal at 0 K. They say how a perfect crystal gives at first, and nothing of when it yields or breaks. Our DFT code, VASP or ABINIT gives the forces and stresses, and our own scripts fit the constants to them. Outside our DFT code they also relax the atoms, and they correct VASP's stress for its cutoff.", "caveats": ["The moduli of chains, molecules or separate atoms can depend strongly on how dispersion forces are treated. In our tests on seven such crystals, rVV10 multiplied r²SCAN's bulk modulus by 1.0 to 2.1, most in a noble gas and least in those with hydrogen bonds.", "At room temperature it is cubic, with its NH₄ ions in two orientations at random. This is the cubic form that it takes when cold, in which they all have the same."]}, "notes": ["VASP strained the relaxed crystal, in vdW-DF3-opt2.", "The moduli of chains, molecules or separate atoms can depend strongly on how dispersion forces are treated. In our tests on seven such crystals, rVV10 multiplied r²SCAN's bulk modulus by 1.0 to 2.1, most in a noble gas and least in those with hydrogen bonds."], "structure": {"cell": {"a": 3.801}, "sites": [["N", "1a", 0, 0, 0], ["H", "4e", 0.1588, 0.1588, 0.1588], ["Cl", "1b", 0.5, 0.5, 0.5]], "relaxed_in": "vdW-DF3-opt2", "starting_structure": "a calculated one from the Materials Project"}, "values": {"bulk_modulus_in_GPa": 28, "shear_modulus_in_GPa": 16, "Young's_modulus_in_GPa": 39}, "notes_on_the_results": {"notes": ["Elastic constants in GPa (atoms relaxed under strains of about 1%): C₁₁ = 48.6, C₁₂ = 17.9, C₄₄ = 15.8.", "A polycrystal, by Hill's mean: bulk modulus 28.1 GPa, shear modulus 15.6 GPa, Young's modulus 39.5 GPa, Poisson's ratio 0.27."]}, "run_times": {"this_calculation": ["The learned potential PET-OMat, finite-difference Hessian to precondition DFT's relaxation, 2 runs (6 atoms): 7 s each on 4 vCPUs (Intel Xeon).", "VASP, vdW-DF3-opt2 relaxation in a fixed cell for the elastic constants, 2 runs (6 atoms, 500 k-points, 3 steps): 37 to 51 s each on 16 vCPUs.", "Together these used 24 vCPU-minutes."]}}